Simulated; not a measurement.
{"formula": "Sr2MgZn4Si3", "space_group": "P-4m2", "property": "optical response and colour of a metal", "method": {"name": "r²SCAN", "program": "dft", "known_error": "In our tests on 21 metals, its reflectance near 633 nm missed the measured one by 4 percentage points in the median, but by 19 to 28 in copper, TiN and AuAl₂, and in an earlier test by 38 in VN."}, "notes": ["The spectrum is that of independent particles, without local fields or spin–orbit coupling. The free electrons' damping isn't calculated, but taken as 0.1 eV. The transitions between bands are smeared by 0.1 eV, and their lifetimes, which would smooth peaks and dips, are left out.", "A reflectance is a flat surface's at normal incidence, and the colour is that of its mirror reflection in daylight. They and ε are means over polarisations. The film is free-standing and has that mean ε, and the sunlight is AM1.5G. The sphere is far smaller than the wavelength, and a value for a range is a mean over photon energy.", "The lowest plasmon is taken as the first energy at which ε₁ rises through zero with an ε₂ under 2, or under 5 if that zero is sharp. The strongest peak of energy loss can lie far higher. Over 8 eV ε₁ often grazes zero, so the plasmon can be many eV wide, and another zero could have counted. Its energy hasn't been tested against measurement."], "values": {"unscreened_plasma_energy_of_free_electrons_eV": 3.67, "least_unscreened_plasma_energy_over_polarisations_eV": 1.45, "polarisation_of_plasmon_and_onset": "across c", "lowest_plasmon_eV": 13.02, "interband_onset_eV": null, "reflectance_percent": {"450 nm": 52, "550 nm": 50, "633 nm": 51, "650 nm": 50}, "permittivity_at_633_nm": {"ε1": 10, "ε2": 22}, "interband_ε2": {"0.5 eV": 16, "0.75 eV": 13, "1 eV": 15, "1.25 eV": 13, "1.5 eV": 19, "2 eV": 22, "3 eV": 19, "5 eV": 6.2}, "colour_CIELAB": {"L*": 77, "a*": 0, "b*": -1, "C*": 1}, "sunlight_absorbed_by_an_opaque_piece_percent": 49, "daylight_through_a_10_nm_film_percent": 21, "width_of_hyperbolic_range_eV": 0.55, "absorption_of_a_small_sphere_in_water_um2_per_um3": {"400 to 700 nm": 11, "700 to 1350 nm": 6.0}, "mean_interband_ε2_from_800_to_2500_nm": 14}, "structure": {"cell": {"a": 4.254, "c": 10.903}, "sites": [["Sr", "2g", 0, 0.5, 0.2638], ["Mg", "1a", 0, 0, 0], ["Zn", "1c", 0.5, 0.5, 0.5], ["Zn", "1d", 0, 0, 0.5], ["Zn", "2g", 0, 0.5, 0.8563], ["Si", "1b", 0.5, 0.5, 0], ["Si", "2g", 0, 0.5, 0.6298]], "relaxed_in": "r²SCAN", "starting_structure": "a calculated one from the Alexandria database"}, "ground_state": {"method": "r²SCAN", "program": "dft", "energy_above_hull_meV_per_atom": 44, "magnetic_order": "none"}, "notes_on_the_results": {"notes": ["The free electrons' plasma energy is 3.67 eV (4.4 across c and 1.5 along c). The plasmon is given for light polarised across c, where the crystal conducts best. That polarisation's ε₁ first rises through zero at 1.07 eV, but with an ε₂ of 6.7 that is too damped to count as a plasmon. The lowest zero that is sharp, or has little loss, is the plasmon at 13.02 eV.", "Up to 8 eV, the mean ε₂ of the transitions between bands has a local peak of 22 at 2.4 eV. For light polarised across c, the ε₂ of the transitions between bands is already over 1 at 0.3 eV, the lowest energy that is looked at, so no onset is given. A clear window, in which it stays under 1 just above the plasmon, is looked for only where the plasmon lies under 5 eV.", "At 633 nm, depending on the polarisation, it reflects 48% across c and 57% along c, a contrast of 9 points.", "Between 0.5 and 5 eV, a small sphere of it in water absorbs with its most prominent peak at 1.02 eV, where its cross-section for each volume is 11 μm² per μm³ and ε is −2.2 + 7.0i for the polarisation that absorbs most. By 5 eV that cross-section has risen further, to 78. The sphere's plasmon needs ε₁ near −3.5 and a small ε₂.", "From 0.31 eV to 0.86 eV the crystal is hyperbolic: ε₁ is negative for one polarisation and positive for another, and in both larger in size than ε₂. The loss matters least at 0.59 eV, where ε is −47 + 21i across c and 36 + 16i along c. Its lower end is set by the positive ε₁, and just beyond it ε is 16 + 17i along c. Its upper end is set by the positive ε₁, and just beyond it ε is 33 + 33i along c."]}, "run_times": {"this_property": ["r²SCAN single point with independent-particle optics (10 atoms, 294 k-points, 147-point k-mesh for the optics, 114 bands, k·p interpolation between the k-points): 62 s on 4 vCPUs (AMD EPYC)."]}}